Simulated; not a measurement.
{"series": "The ions of Rh(CO)ₙ(NO), in the gas", "what_changes": "the number of CO ligands, n", "about": "These values are gathered from the members' own records, and the series may have further members that aren't given here. A pair of members is compared in the methods that have both. The methods disagree on it if two put it in opposite orders, each by more than any stated margin, and it's otherwise too close to tell if one is within that margin. Signs are counted likewise. A percentage is null where the mean size is within the margin. Agreement between methods doesn't show that they're right.", "quantities": [{"quantity": "the vertical ionisation energy, in eV", "methods_and_checks": ["Single points in PySCF, in a triple-zeta basis with diffuse functions (quadruple zeta for CCSD(T)), on ωB97X-D3(BJ) structures, with a shared spin–orbit shift and, unless the value is vertical, zero-point energy. A member may never have been made. The check that follows covers only the members that are marked as within it. On 24 measured vertical ionisation energies of transition metals' compounds (d⁰ and d¹⁰ halides and oxides, metallocenes and two carbonyls), ωB97M-V is off by a mean of 0.22 eV (2.3%), which passes the limit of 5% that was set beforehand, as do its trends."], "members": [{"member": "Rh(NO)", "note": "The double hybrid lies 1.10 eV outside the other functionals' range for this value. Either side may be wrong, as where one determinant describes a species badly. In the reference determinant of B2GP-PLYP-D3(BJ), Rh(NO)⁺ at the neutral's structure is a mixture of spins (⟨S²⟩ is 1.26, against 0.75 for a pure doublet), which makes B2GP-PLYP-D3(BJ) less sure. Its own record has more doubts.", "ωB97M-V": 8.0, "PBE0-D3(BJ)": 8.07, "r²SCAN-D4": 8.18, "B2GP-PLYP-D3(BJ)": 9.27, "CCSD(T)": 8.28}, {"member": "Rh(CO)(NO)", "note": "ωB97M-V is 0.37 eV from CCSD(T) for this value, so the main value is unsure. In the reference determinant of CCSD(T), Rh(CO)(NO)⁺ at the neutral's structure is a mixture of spins (⟨S²⟩ is 1.00, against 0.75 for a pure doublet), which makes CCSD(T) less sure.", "ωB97M-V": 8.45, "PBE0-D3(BJ)": 8.59, "r²SCAN-D4": 8.69, "B2GP-PLYP-D3(BJ)": 9.04, "CCSD(T)": 8.82}, {"member": "Rh(CO)2(NO)", "note": "In the reference determinant of CCSD(T), Rh(CO)2(NO)⁺ at the neutral's structure is a mixture of spins (⟨S²⟩ is 1.02, against 0.75 for a pure doublet), which makes CCSD(T) and B2GP-PLYP-D3(BJ) less sure.", "ωB97M-V": 8.6, "PBE0-D3(BJ)": 8.74, "r²SCAN-D4": 8.9, "B2GP-PLYP-D3(BJ)": 9.47, "CCSD(T)": 8.9}, {"member": "Rh(CO)3(NO)", "note": "The double hybrid lies 1.29 eV outside the other functionals' range for this value. Either side may be wrong, as where one determinant describes a species badly. In the reference determinant of B2GP-PLYP-D3(BJ), Rh(CO)3(NO)⁺ at the neutral's structure is a mixture of spins (⟨S²⟩ is 1.31, against 0.75 for a pure doublet), which makes B2GP-PLYP-D3(BJ) less sure. Its own record has more doubts.", "ωB97M-V": 8.7, "PBE0-D3(BJ)": 8.85, "r²SCAN-D4": 8.97, "B2GP-PLYP-D3(BJ)": 10.26}], "agreement": {"margin": 0.05, "all methods": {"on_each_member's_sign": {"agree": 4, "disagree": 0}, "on_each_pair's_order": {"agree": 5, "disagree": 1}}, "PBE0-D3(BJ) against ωB97M-V": {"on_each_member's_sign": {"agree": 4, "disagree": 0}, "on_each_pair's_order": {"agree": 6, "disagree": 0}, "mean_difference": 0.125, "mean_absolute_difference_as_percent_of_the_mean_size": 1.5, "mean_absolute_difference_in_changes_between_members_as_percent_of_their_mean_size": 10.7}, "r²SCAN-D4 against ωB97M-V": {"on_each_member's_sign": {"agree": 4, "disagree": 0}, "on_each_pair's_order": {"agree": 6, "disagree": 0}, "mean_difference": 0.248, "mean_absolute_difference_as_percent_of_the_mean_size": 2.9, "mean_absolute_difference_in_changes_between_members_as_percent_of_their_mean_size": 17.3}, "B2GP-PLYP-D3(BJ) against ωB97M-V": {"on_each_member's_sign": {"agree": 4, "disagree": 0}, "on_each_pair's_order": {"agree": 5, "disagree": 1}, "mean_difference": 1.07, "mean_absolute_difference_as_percent_of_the_mean_size": 12.7, "mean_absolute_difference_in_changes_between_members_as_percent_of_their_mean_size": 147.1}, "CCSD(T) against ωB97M-V": {"on_each_member's_sign": {"agree": 3, "disagree": 0}, "on_each_pair's_order": {"agree": 3, "disagree": 0}, "mean_difference": 0.317, "mean_absolute_difference_as_percent_of_the_mean_size": 3.8, "mean_absolute_difference_in_changes_between_members_as_percent_of_their_mean_size": 15.0}}}, {"quantity": "the adiabatic ionisation energy, in eV", "methods_and_checks": ["Single points in PySCF, in a triple-zeta basis with diffuse functions (quadruple zeta for CCSD(T)), on ωB97X-D3(BJ) structures, with a shared spin–orbit shift and, unless the value is vertical, zero-point energy. A member may never have been made. Each ion has the lowest form that any start reached. Other isomers weren't searched for, and may lie lower. The check that follows covers only the members that are marked as within it. On 23 measured adiabatic ionisation energies of transition metals' compounds (small oxides, carbonyls, Cp compounds and three monofluorides), ωB97M-V is off by a mean of 0.22 eV (2.9%), which passes the limit of 5% that was set beforehand, as do its trends."], "members": [{"member": "Rh(NO)", "note": "ωB97M-V is 0.36 eV from CCSD(T) for this value, so the main value is unsure. In the reference determinant of CCSD(T), Rh(NO)⁺ is a mixture of spins (⟨S²⟩ is 0.92, against 0.75 for a pure doublet), which makes CCSD(T) less sure.", "ωB97M-V": 7.81, "PBE0-D3(BJ)": 7.9, "r²SCAN-D4": 8.05, "B2GP-PLYP-D3(BJ)": 8.29, "CCSD(T)": 8.17}, {"member": "Rh(CO)(NO)", "note": "ωB97M-V is 0.58 eV from CCSD(T) for this value, so the main value is unsure. CCSD(T) is unsure, since its triples move it by 0.68 eV for this value. Its own record has more doubts.", "ωB97M-V": 8.1, "PBE0-D3(BJ)": 8.33, "r²SCAN-D4": 8.51, "B2GP-PLYP-D3(BJ)": 9.43, "CCSD(T)": 8.68}, {"member": "Rh(CO)2(NO)", "note": "ωB97M-V is 0.53 eV from CCSD(T) for this value, so the main value is unsure. CCSD(T) is unsure, since its triples move it by 0.62 eV for this value.", "ωB97M-V": 7.91, "PBE0-D3(BJ)": 8.17, "r²SCAN-D4": 8.43, "B2GP-PLYP-D3(BJ)": 8.76, "CCSD(T)": 8.43}, {"member": "Rh(CO)3(NO)", "note": "ωB97M-V lies 0.43 eV outside the other functionals' range for this value, so the main value is unsure. In smaller compounds of transition metals where it did so, CCSD(T) usually lay towards the others.", "ωB97M-V": 7.26, "PBE0-D3(BJ)": 7.69, "r²SCAN-D4": 8.21, "B2GP-PLYP-D3(BJ)": 8.67}], "agreement": {"margin": 0.05, "all methods": {"on_each_member's_sign": {"agree": 4, "disagree": 0}, "on_each_pair's_order": {"agree": 5, "disagree": 1}}, "PBE0-D3(BJ) against ωB97M-V": {"on_each_member's_sign": {"agree": 4, "disagree": 0}, "on_each_pair's_order": {"agree": 6, "disagree": 0}, "mean_difference": 0.253, "mean_absolute_difference_as_percent_of_the_mean_size": 3.2, "mean_absolute_difference_in_changes_between_members_as_percent_of_their_mean_size": 40.1}, "r²SCAN-D4 against ωB97M-V": {"on_each_member's_sign": {"agree": 4, "disagree": 0}, "on_each_pair's_order": {"agree": 5, "disagree": 1}, "mean_difference": 0.53, "mean_absolute_difference_as_percent_of_the_mean_size": 6.8, "mean_absolute_difference_in_changes_between_members_as_percent_of_their_mean_size": 85.5}, "B2GP-PLYP-D3(BJ) against ωB97M-V": {"on_each_member's_sign": {"agree": 4, "disagree": 0}, "on_each_pair's_order": {"agree": 5, "disagree": 1}, "mean_difference": 1.02, "mean_absolute_difference_as_percent_of_the_mean_size": 13.1, "mean_absolute_difference_in_changes_between_members_as_percent_of_their_mean_size": 124.8}, "CCSD(T) against ωB97M-V": {"on_each_member's_sign": {"agree": 3, "disagree": 0}, "on_each_pair's_order": {"agree": 3, "disagree": 0}, "mean_difference": 0.487, "mean_absolute_difference_as_percent_of_the_mean_size": 6.1, "mean_absolute_difference_in_changes_between_members_as_percent_of_their_mean_size": 75.9}}}, {"quantity": "the adiabatic electron affinity, in eV", "methods_and_checks": ["Single points in PySCF, in a triple-zeta basis with diffuse functions (quadruple zeta for CCSD(T)), on ωB97X-D3(BJ) structures, with a shared spin–orbit shift and, unless the value is vertical, zero-point energy. A member may never have been made. Each ion has the lowest form that any start reached. Other isomers weren't searched for, and may lie lower. The check that follows covers only the members that are marked as within it. On 36 measured adiabatic electron affinities of transition metals' compounds (mostly oxides and carbonyls, with only two halides), ωB97M-V is off by a mean of 0.20 eV (9.8%), which passes the limit of 12% that was set beforehand, as do its trends."], "members": [{"member": "Rh(NO)", "note": "In B2GP-PLYP-D3(BJ) the vertical affinity is above the adiabatic one, by up to 0.39 eV in electronic energy, which a method's own lowest structures and states couldn't give. These are single points on ωB97X-D3(BJ)'s, so at least one of the two values is poor there. In the reference determinant of B2GP-PLYP-D3(BJ), Rh(NO)⁻ is a mixture of spins (⟨S²⟩ is 1.03, against 0.75 for a pure doublet), which makes B2GP-PLYP-D3(BJ) less sure.", "ωB97M-V": 0.74, "PBE0-D3(BJ)": 0.95, "r²SCAN-D4": 1.1, "B2GP-PLYP-D3(BJ)": 0.42, "CCSD(T)": 0.97}, {"member": "Rh(CO)(NO)", "note": "The double hybrid lies 0.74 eV outside the other functionals' range for this value. Either side may be wrong, as where one determinant describes a species badly. In ωB97M-V, Rh(CO)(NO)⁻ is a mixture of spins (⟨S²⟩ is 0.96, against 0.75 for a pure doublet), and no energy is corrected for that.", "ωB97M-V": 1.16, "PBE0-D3(BJ)": 1.23, "r²SCAN-D4": 1.29, "B2GP-PLYP-D3(BJ)": 0.42, "CCSD(T)": 0.96}, {"member": "Rh(CO)2(NO)", "note": "In the reference determinant of CCSD(T), Rh(CO)2(NO)⁻ is a mixture of spins (⟨S²⟩ is 1.09, against 0.75 for a pure doublet), which makes CCSD(T) and B2GP-PLYP-D3(BJ) less sure.", "ωB97M-V": 1.85, "PBE0-D3(BJ)": 2.01, "r²SCAN-D4": 2.1, "B2GP-PLYP-D3(BJ)": 1.54, "CCSD(T)": 1.74}, {"member": "Rh(CO)3(NO)", "note": "The double hybrid lies 0.73 eV outside the other functionals' range for this value. Either side may be wrong, as where one determinant describes a species badly. In the reference determinant of B2GP-PLYP-D3(BJ), Rh(CO)3(NO)⁻ is a mixture of spins (⟨S²⟩ is 1.14, against 0.75 for a pure doublet), which makes B2GP-PLYP-D3(BJ) less sure.", "ωB97M-V": 1.54, "PBE0-D3(BJ)": 1.63, "r²SCAN-D4": 1.66, "B2GP-PLYP-D3(BJ)": 0.81}], "agreement": {"margin": 0.05, "all methods": {"on_each_member's_sign": {"agree": 4, "disagree": 0}, "on_each_pair's_order": {"agree": 5, "disagree": 0, "too_close_to_tell": 1}}, "PBE0-D3(BJ) against ωB97M-V": {"on_each_member's_sign": {"agree": 4, "disagree": 0}, "on_each_pair's_order": {"agree": 6, "disagree": 0}, "mean_difference": 0.132, "mean_absolute_difference_as_percent_of_the_mean_size": 10.0, "mean_absolute_difference_in_changes_between_members_as_percent_of_their_mean_size": 13.2}, "r²SCAN-D4 against ωB97M-V": {"on_each_member's_sign": {"agree": 4, "disagree": 0}, "on_each_pair's_order": {"agree": 6, "disagree": 0}, "mean_difference": 0.215, "mean_absolute_difference_as_percent_of_the_mean_size": 16.3, "mean_absolute_difference_in_changes_between_members_as_percent_of_their_mean_size": 22.6}, "B2GP-PLYP-D3(BJ) against ωB97M-V": {"on_each_member's_sign": {"agree": 4, "disagree": 0}, "on_each_pair's_order": {"agree": 5, "disagree": 0, "too_close_to_tell": 1}, "mean_difference": -0.525, "mean_absolute_difference_as_percent_of_the_mean_size": 39.7, "mean_absolute_difference_in_changes_between_members_as_percent_of_their_mean_size": 45.8}, "CCSD(T) against ωB97M-V": {"on_each_member's_sign": {"agree": 3, "disagree": 0}, "on_each_pair's_order": {"agree": 2, "disagree": 0, "too_close_to_tell": 1}, "mean_difference": -0.0267, "mean_absolute_difference_as_percent_of_the_mean_size": 14.4, "mean_absolute_difference_in_changes_between_members_as_percent_of_their_mean_size": 38.7}}}, {"quantity": "the peak of the total cross section for ionisation by electrons, in Å²", "methods_and_checks": ["The binary-encounter-Bethe (BEB) model, on PySCF's Hartree–Fock orbitals with its threshold moved to DFT's ionisation energy, or on G₀W₀'s levels from ωB97X-D3(BJ). Both have core potentials beyond Ne. On 1 measured peak cross section of a transition metal's compound, BEB on Hartree–Fock's levels is off by 0.30 Å² (2.0%), but that is too few to judge."], "members": [{"member": "Rh(NO)", "BEB on Hartree–Fock's levels": 9.33, "BEB on G₀W₀'s levels": 11.2}, {"member": "Rh(CO)(NO)", "BEB on Hartree–Fock's levels": 11.1, "BEB on G₀W₀'s levels": 13.0}, {"member": "Rh(CO)2(NO)", "BEB on Hartree–Fock's levels": 13.0, "BEB on G₀W₀'s levels": 15.6}, {"member": "Rh(CO)3(NO)", "BEB on Hartree–Fock's levels": 15.2, "BEB on G₀W₀'s levels": 18.0}], "agreement": {"BEB on G₀W₀'s levels against BEB on Hartree–Fock's levels": {"on_each_member's_sign": {"agree": 4, "disagree": 0}, "on_each_pair's_order": {"agree": 6, "disagree": 0}, "mean_difference": 2.29, "mean_absolute_difference_as_percent_of_the_mean_size": 18.9, "mean_absolute_difference_in_changes_between_members_as_percent_of_their_mean_size": 17.9}}}, {"quantity": "the mean static electronic polarisability, in Å³", "methods_and_checks": ["ωB97M-V without its VV10 term, in PySCF, with all electrons in x2c-TZVPPall and diffuse functions. The polarisability is the electronic part alone, from the dipole in small static fields. The check that follows covers only the members that are marked as within it. On 16 measured polarisabilities (of hydrides, halides, three metallocenes and OsO4), ωB97M-V is off by a mean of 0.31 Å³ (3.6%), which passes the limit of 6% that was set beforehand, as do its trends."], "members": [{"member": "Rh(NO)", "ωB97M-V": 7.01}, {"member": "Rh(CO)(NO)", "ωB97M-V": 10.0}, {"member": "Rh(CO)2(NO)", "ωB97M-V": 12.8}, {"member": "Rh(CO)3(NO)", "ωB97M-V": 14.8}]}]}